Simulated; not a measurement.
{"formula": "BaPdGa", "space_group": "Pbcm", "property": "relaxed structure and formation energy", "method": {"name": "r²SCAN", "program": "dft", "known_error": "On alloys and other crystals with few anions or none in our tests, it missed measured formation enthalpies by 0.05 eV per atom and volumes by 1.5% on average. Its competing phases and elements may have used any of our builds. Put on one zero, their energies agreed within 0.13 meV per atom in nine of ten, but about one magnetic run in fifty ended in another state."}, "notes": ["The hull is built from a list of measured and predicted phases of these elements, in the same method. Most of those were relaxed by a learned potential and then loosely by DFT, which in a few left the potential's cell as it was.", "In our tests the cohesive energies of 22 transition metals missed by 0.4 eV per atom on average, and a compound carries its elements' errors in proportion.", "The states at the Fermi level are averaged over about 0.1 eV.", "The formation energy is relative to bcc Ba, fcc Pd (ferromagnetic in r²SCAN, unlike the real metal; the moments lower that metal by about 10 meV per Pd atom) and α-Ga."], "structure": {"cell": {"a": 6.358, "b": 7.953, "c": 5.884}, "sites": [["Ba", "4d", 0.1476, 0.0826, 0.25], ["Pd", "4d", 0.3791, 0.4787, 0.25], ["Ga", "4c", 0.5872, 0.25, 0]], "relaxed_in": "r²SCAN", "before_relaxation": {"source": "a guess, made by putting other elements into a structure that a learned potential had relaxed, and scaling its cell", "space_group": "Pbcm", "cell": {"a": 6.713, "b": 7.976, "c": 5.804}, "sites": [["Ba", "4d", 0.1424, 0.0786, 0.25], ["Pd", "4d", 0.3849, 0.4815, 0.25], ["Ga", "4c", 0.5718, 0.25, 0]]}}, "values": {"formation_energy_eV_per_atom": -0.622, "energy_above_hull_meV_per_atom": 83, "cohesive_energy_eV_per_atom": 3.61, "band_gap_eV": 0.0, "states_at_fermi_level_per_eV_per_atom": 0.39, "unenhanced_sommerfeld_coefficient_mJ_per_K2_per_mol_of_atoms": 0.93, "density_g_per_cm3": 7.0, "volume_Å3_per_atom": 24.79, "magnetic_order": "none", "dimensions_of_bonding": 3, "is_polar": false, "nearest_neighbours_Å": {"Pd–Ga": 2.62, "Ba–Pd": 3.12}, "neighbours": {"Ba": "5 Pd at 3.12 to 3.48 Å, 4 Ga (2 at 3.43 and 2 at 3.46 Å) and 4 Ba (2 at 3.73 and 2 at 3.97 Å)", "Pd": "4 Ga (2 at 2.62 and 2 at 2.69 Å), 5 Ba at 3.12 to 3.48 Å and 2 Pd at 3.34 Å", "Ga": "4 Pd (2 at 2.62 and 2 at 2.69 Å), 2 Ga at 2.94 Å and 4 Ba (2 at 3.43 and 2 at 3.46 Å)"}, "lowest_mixture_of_other_formulas": [{"formula": "Ba3Pd3Ga2", "space_group": "Pnma", "share_of_atoms": 0.667, "formation_energy_eV_per_atom": -0.67, "structure_is_from": "Alexandria"}, {"formula": "BaPd2Ga2", "space_group": "P2_1/c", "share_of_atoms": 0.208, "formation_energy_eV_per_atom": -0.739, "structure_is_by_analogy": true}, {"formula": "BaGa2", "space_group": "P6/mmm", "share_of_atoms": 0.125, "formation_energy_eV_per_atom": -0.577, "structure_is_from": "the Materials Project"}], "energy_above_that_mixture_meV_per_atom": 51}, "notes_on_the_results": {"notes": ["DFT reaches this structure both by itself and after a learned potential has taken the relaxation's first steps. No distortion of lower symmetry was looked for, except any that an order of spins or orbitals brings, so the crystal may be unstable against one.", "The crystal lies 83 meV per atom above another structure of this formula, one from Alexandria in space group P2_13. That structure has a formation energy of −0.705 eV per atom and 27.2 Å³ per atom, and is listed with 12 atoms in its primitive cell. On its own mesh of k-points, that structure's gap is zero in r²SCAN.", "No lower state came from starting with parallel spins."]}, "run_times": {"relaxation_and_ground_state": ["The learned potential PET-MAD, first guess at the structure, which DFT may not use (12 atoms): 14 s on 4 vCPUs (AMD EPYC).", "r²SCAN single point, 5 runs (12 atoms): from 21 s (120 k-points, light settings) to 43 s (120 k-points, spin-polarised, light settings) on 4 vCPUs (Intel Xeon), summing to 2.7 min.", "r²SCAN single point (12 atoms, 300 k-points): 12 s on 16 vCPUs (Intel Xeon).", "r²SCAN relaxation (12 atoms, 144 k-points, 5 steps): 37 s on 16 vCPUs (Intel Xeon).", "r²SCAN relaxation (12 atoms, 48 k-points, 4 steps): 22 s on 4 vCPUs (Intel Xeon).", "r²SCAN single point with band energies (12 atoms, 160 k-points, bands at 148 k-points): 32 s on 16 vCPUs (Intel Xeon).", "Together these used 35 vCPU-minutes."]}}